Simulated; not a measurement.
{"material": "amorphous Ti₀.₉Sn₀.₁O₂ on 3C-SiC", "family": "amorphous insulators on silicon, germanium and other cubic channels", "design": {"channel": "3C-SiC", "host": "Ti", "guest": "Sn", "share": 0.1, "nitrogen": 0}, "what": "one periodic stack of amorphous Ti₀.₉Sn₀.₁O₂ and 3C-SiC(001), with two interfaces", "formula": "Sn3Ti25C60O76Si70", "method": "A stack is periodic, with two abrupt interfaces on 3C-SiC(001), and has no native oxide, interlayer, hydrogen or fixed charge. Both of the channel's faces end in Si. The insulator has just enough extra anions to take the electrons of the faces' cut bonds. The insulator was melted and quenched between the faces by the learned potential PET-MAD, with every mass set to 25 u, under restraints that keep the channel whole, its back bonds free of anions, the anions apart and the film unpolarised. Then r²SCAN relaxed it for up to about eight steps at one k-point, with the channel's inner planes held, and lined up the two sides by the potentials at their atoms. The insulator's edges are medians over 6 cells of the glass alone, which PET-MAD quenched and r²SCAN relaxed. They are from PBE0 with 1/ε∞ of exact exchange, in one snapshot of PET-MAD's zero-point and 300 K vibrations. The channel's edges are HSE06's at r²SCAN's lattice, with the valence edge raised as spin–orbit coupling raises r²SCAN's. The code is our DFT code, but for the channel's lattice and spin–orbit shift and the glass's ε∞, which are VASP's.", "check_against_measurements": {"summary": "This method failed its check, against internal photoemission from one group on 12 channels and photoemission from seven groups on silicon. Between channels, a change in the insulator's conduction edge over the channel's valence edge was 0.68 eV off (root mean square), where 0.5 was allowed and predicting no change gives 0.70. A change of insulator was 0.69 eV off for electrons, against 0.64, and 0.87 for holes, against 0.92. Without silica, both were about twice as far off as predicting no change. Against internal photoemission, the conduction edges of insulators other than silica lay 0.5 eV too low on silicon, on average, and 0.5 eV too high on germanium. Barriers for holes were 0.7 eV too high on average, and Al₂O₃'s and HfO₂'s on silicon 0.9 to 2.3 eV too high. Nine of the alloy channels weren't compared, SiGe among them. The channel's gap, which the barrier for electrons subtracts, is unchecked, as are the density, the permittivity and the bonds.", "properties": {}}, "caveats": ["The potential feels no long-range field, and it sets where the ions near the interface end up, and so the interface's dipole. Melting eight pairs again in r²SCAN moved their mean barriers by up to 0.7 eV, and the standard errors leave that out.", "A stack has a gap if r²SCAN gives it over 0.3 eV at its one k-point. The others are averaged in, and the mean is unsound if they are the majority.", "By our own rule, a cell is partly crystallised if its cations' strongest Bragg peak is over half a perfect crystal's. Glassy ones have 0.15 to 0.4 of it, and some lie between.", "The hybrid's gaps of these glasses can miss those of real films by about 2 eV either way. Silica's is 9.9 eV against a measured 8.9 (Afanas'ev and Stesmans, 2000)."], "this_stack": {"electron_barrier_ev": 0.495, "hole_barrier_ev": 1.975, "r2scan_gap_at_one_k_point_ev": 1.536}, "mean_of_all_stacks": {"electron_barrier_ev": 0.736, "hole_barrier_ev": 1.734, "percent_with_a_gap": 60.0}, "partly_crystallised": false, "strongest_bragg_peak_of_the_cations": 0.308, "mean_atom_of_the_channel_faces": {"bonds_to_insulator_anions": 2.05, "bonds_to_insulator_cations": 0.0, "bonds_along_the_face": 0.0, "share_with_under_four_bonds": 0.0}, "largest_force_left_ev_angstrom": 0.058, "quench_ps": 14.1, "structure_from_learned_potential": {"lattice_angstrom": [[8.708, 4.354, 0.0], [-4.354, 8.708, 0.0], [0.0, 0.0, 30.742]], "sites_fractional": [["Si", 0.0082, 0.0069, 0.4215], ["Si", 0.2861, 0.0961, 0.4209], ["Si", 0.2148, 0.4052, 0.4212], ["Si", 0.5023, 0.5027, 0.4232], ["Si", 0.3677, 0.7803, 0.4274], ["Si", 0.7219, 0.9125, 0.4292], ["Si", 0.5772, 0.1917, 0.4279], ["Si", 0.9274, 0.3243, 0.4276], ["Si", 0.7948, 0.599, 0.4234], ["Si", 0.0807, 0.6961, 0.421], ["C", 0.2521, 0.2502, 0.387], ["C", 0.3473, 0.942, 0.3911], ["C", 0.4447, 0.65, 0.3891], ["C", 0.5524, 0.3465, 0.3912], ["C", 0.6494, 0.0512, 0.3923], ["C", 0.7461, 0.7565, 0.3917], ["C", 0.8532, 0.4534, 0.3883], ["C", 0.9502, 0.161, 0.391], ["C", 0.0447, 0.8522, 0.3874], ["C", 0.1489, 0.5506, 0.3873], ["Si", 0.0993, 0.2029, 0.3533], ["Si", 0.1982, 0.8977, 0.3533], ["Si", 0.2989, 0.6003, 0.3529], ["Si", 0.403, 0.2994, 0.3534], ["Si", 0.4999, 0.9964, 0.3554], ["Si", 0.5971, 0.7035, 0.3552], ["Si", 0.7024, 0.3979, 0.3548], ["Si", 0.7993, 0.1045, 0.3554], ["Si", 0.8954, 0.8012, 0.3536], ["Si", 0.9999, 0.5002, 0.3527], ["C", 0.15, 0.05, 0.3187], ["C", 0.45, 0.15, 0.3187], ["C", 0.35, 0.45, 0.3187], ["C", 0.65, 0.55, 0.3187], ["C", 0.55, 0.85, 0.3187], ["C", 0.85, 0.95, 0.3187], ["C", 0.75, 0.25, 0.3187], ["C", 0.05, 0.35, 0.3187], ["C", 0.95, 0.65, 0.3187], ["C", 0.25, 0.75, 0.3187], ["Si", 0.0, 0.0, 0.2833], ["Si", 0.3, 0.1, 0.2833], ["Si", 0.2, 0.4, 0.2833], ["Si", 0.5, 0.5, 0.2833], ["Si", 0.4, 0.8, 0.2833], ["Si", 0.7, 0.9, 0.2833], ["Si", 0.6, 0.2, 0.2833], ["Si", 0.9, 0.3, 0.2833], ["Si", 0.8, 0.6, 0.2833], ["Si", 0.1, 0.7, 0.2833], ["C", 0.25, 0.25, 0.2479], ["C", 0.35, 0.95, 0.2479], ["C", 0.45, 0.65, 0.2479], ["C", 0.55, 0.35, 0.2479], ["C", 0.65, 0.05, 0.2479], ["C", 0.75, 0.75, 0.2479], ["C", 0.85, 0.45, 0.2479], ["C", 0.95, 0.15, 0.2479], ["C", 0.05, 0.85, 0.2479], ["C", 0.15, 0.55, 0.2479], ["Si", 0.1, 0.2, 0.2124], ["Si", 0.2, 0.9, 0.2124], ["Si", 0.3, 0.6, 0.2124], ["Si", 0.4, 0.3, 0.2124], ["Si", 0.5, 1.0, 0.2124], ["Si", 0.6, 0.7, 0.2124], ["Si", 0.7, 0.4, 0.2124], ["Si", 0.8, 0.1, 0.2124], ["Si", 0.9, 0.8, 0.2124], ["Si", 1.0, 0.5, 0.2124], ["C", 0.15, 0.05, 0.177], ["C", 0.45, 0.15, 0.177], ["C", 0.35, 0.45, 0.177], ["C", 0.65, 0.55, 0.177], ["C", 0.55, 0.85, 0.177], ["C", 0.85, 0.95, 0.177], ["C", 0.75, 0.25, 0.177], ["C", 0.05, 0.35, 0.177], ["C", 0.95, 0.65, 0.177], ["C", 0.25, 0.75, 0.177], ["Si", 0.0, 0.0, 0.1416], ["Si", 0.3, 0.1, 0.1416], ["Si", 0.2, 0.4, 0.1416], ["Si", 0.5, 0.5, 0.1416], ["Si", 0.4, 0.8, 0.1416], ["Si", 0.7, 0.9, 0.1416], ["Si", 0.6, 0.2, 0.1416], ["Si", 0.9, 0.3, 0.1416], ["Si", 0.8, 0.6, 0.1416], ["Si", 0.1, 0.7, 0.1416], ["C", 0.25, 0.25, 0.1062], ["C", 0.35, 0.95, 0.1062], ["C", 0.45, 0.65, 0.1062], ["C", 0.55, 0.35, 0.1062], ["C", 0.65, 0.05, 0.1062], ["C", 0.75, 0.75, 0.1062], ["C", 0.85, 0.45, 0.1062], ["C", 0.95, 0.15, 0.1062], ["C", 0.05, 0.85, 0.1062], ["C", 0.15, 0.55, 0.1062], ["Si", 0.099, 0.203, 0.0717], ["Si", 0.1982, 0.9037, 0.0715], ["Si", 0.3025, 0.6036, 0.0694], ["Si", 0.4006, 0.3038, 0.0713], ["Si", 0.4986, 0.001, 0.0715], ["Si", 0.5964, 0.6969, 0.0676], ["Si", 0.6994, 0.4008, 0.0689], ["Si", 0.8017, 0.0989, 0.0718], ["Si", 0.8985, 0.7967, 0.0697], ["Si", 0.9968, 0.5024, 0.0697], ["C", 0.1481, 0.0556, 0.0366], ["C", 0.4501, 0.1532, 0.0375], ["C", 0.3526, 0.4519, 0.0332], ["C", 0.6437, 0.5456, 0.0289], ["C", 0.5441, 0.8534, 0.0339], ["C", 0.8512, 0.9514, 0.0365], ["C", 0.7534, 0.2455, 0.0363], ["C", 0.0515, 0.3509, 0.0362], ["C", 0.9429, 0.6479, 0.0325], ["C", 0.2483, 0.7578, 0.0352], ["Si", 0.0008, 0.0, 0.0015], ["Si", 0.2943, 0.1222, 0.0032], ["Si", 0.1969, 0.4084, 0.0012], ["Si", 0.5007, 0.4666, 0.9923], ["Si", 0.3836, 0.8387, 0.9991], ["Si", 0.7014, 0.9021, 0.002], ["Si", 0.6056, 0.1856, 0.003], ["Si", 0.9044, 0.2939, 0.0015], ["Si", 0.7873, 0.5933, 0.9884], ["Si", 0.0959, 0.7036, 0.0017], ["O", 0.9528, 0.146, 0.976], ["O", 0.2799, 0.3437, 0.7049], ["Ti", 0.0502, 0.7779, 0.8515], ["O", 0.6127, 0.0789, 0.5508], ["O", 0.6023, 0.2496, 0.8008], ["O", 0.9714, 0.6886, 0.8019], ["O", 0.7545, 0.7673, 0.9766], ["O", 0.8428, 0.3354, 0.6102], ["Ti", 0.9175, 0.522, 0.5992], ["O", 0.5516, 0.7576, 0.6687], ["O", 0.0348, 0.6899, 0.6], ["O", 0.1637, 0.8518, 0.8091], ["O", 0.6451, 0.3789, 0.5506], ["O", 0.7527, 0.6032, 0.5943], ["O", 0.7296, 0.566, 0.8502], ["O", 0.8762, 0.1593, 0.5279], ["O", 0.0809, 0.3573, 0.4485], ["O", 0.7853, 0.2565, 0.7231], ["O", 0.5917, 0.9482, 0.7265], ["O", 0.129, 0.6461, 0.8863], ["O", 0.0527, 0.8532, 0.9759], ["O", 0.0943, 0.1102, 0.826], ["O", 0.4513, 0.5184, 0.943], ["Ti", 0.4438, 0.2725, 0.835], ["Ti", 0.9266, 0.8507, 0.6017], ["O", 0.1868, 0.4815, 0.6267], ["O", 0.2773, 0.7791, 0.6448], ["O", 0.4041, 0.9531, 0.8147], ["O", 0.5593, 0.3169, 0.9742], ["O", 0.4691, 0.0393, 0.6522], ["Ti", 0.4112, 0.8255, 0.5277], ["O", 0.8748, 0.9637, 0.4504], ["O", 0.4573, 0.2996, 0.6304], ["Ti", 0.7059, 0.096, 0.7423], ["O", 0.9449, 0.5005, 0.6653], ["O", 0.8327, 0.3546, 0.4689], ["O", 0.9476, 0.462, 0.5448], ["O", 0.8575, 0.8901, 0.5489], ["Sn", 0.7708, 0.6581, 0.7906], ["O", 0.3566, 0.4527, 0.4476], ["O", 0.3151, 0.3373, 0.7997], ["O", 0.019, 0.9849, 0.6276], ["O", 0.5338, 0.2163, 0.7199], ["O", 0.148, 0.0518, 0.4479], ["Ti", 0.2531, 0.0148, 0.8443], ["O", 0.5869, 0.7427, 0.7929], ["Ti", 0.6271, 0.3871, 0.7311], ["O", 0.0648, 0.8584, 0.721], ["O", 0.388, 0.7546, 0.9544], ["O", 0.6506, 0.9161, 0.4762], ["O", 0.5534, 0.3888, 0.8689], ["O", 0.2721, 0.7281, 0.5506], ["Sn", 0.3911, 0.8884, 0.6877], ["O", 0.0231, 0.2536, 0.6809], ["O", 0.3536, 0.1542, 0.8686], ["O", 0.4817, 0.503, 0.7443], ["O", 0.3298, 0.797, 0.7423], ["Ti", 0.3077, 0.4702, 0.7575], ["O", 0.55, 0.8099, 0.5681], ["O", 0.8424, 0.2541, 0.8535], ["O", 0.4194, 0.1483, 0.449], ["O", 0.8646, 0.4344, 0.9759], ["O", 0.9254, 0.9128, 0.8647], ["Ti", 0.4044, 0.1951, 0.6763], ["O", 0.2504, 0.0601, 0.6938], ["Ti", 0.7186, 0.8412, 0.6945], ["O", 0.1476, 0.5602, 0.726], ["O", 0.3889, 0.2932, 0.5409], ["Ti", 0.1385, 0.7391, 0.7565], ["Ti", 0.4785, 0.1492, 0.5168], ["O", 0.2461, 0.2627, 0.9759], ["Ti", 0.5788, 0.5624, 0.8991], ["O", 0.2144, 0.7445, 0.448], ["Sn", 0.044, 0.0426, 0.6887], ["Ti", 0.4131, 0.7692, 0.802], ["Ti", 0.2942, 0.7181, 0.9049], ["Ti", 0.8417, 0.3449, 0.6679], ["O", 0.6523, 0.0455, 0.976], ["O", 0.7922, 0.7186, 0.7289], ["O", 0.1529, 0.5584, 0.976], ["Ti", 0.8179, 0.3338, 0.5292], ["O", 0.7539, 0.4571, 0.7761], ["O", 0.637, 0.1957, 0.4768], ["O", 0.4505, 0.5752, 0.5989], ["O", 0.6767, 0.4457, 0.6797], ["O", 0.451, 0.7651, 0.4721], ["Ti", 0.7582, 0.016, 0.5195], ["Ti", 0.6013, 0.7016, 0.6115], ["O", 0.832, 0.0093, 0.702], ["O", 0.647, 0.5536, 0.4473], ["Ti", 0.7203, 0.3742, 0.8326], ["O", 0.7735, 0.8268, 0.6354], ["O", 0.221, 0.8861, 0.8874], ["Ti", 0.2396, 0.6581, 0.6052], ["O", 0.8104, 0.0472, 0.7898], ["O", 0.4382, 0.6878, 0.8677], ["O", 0.3412, 0.9876, 0.976], ["Ti", 0.1296, 0.427, 0.6797], ["O", 0.7097, 0.5708, 0.9369], ["Ti", 0.4876, 0.3923, 0.5811], ["O", 0.3626, 0.0018, 0.5203], ["O", 0.9403, 0.6489, 0.4478], ["O", 0.2815, 0.6182, 0.7951], ["Ti", 0.9158, 0.0829, 0.8367]]}, "structure_after_r2scan": {"lattice_angstrom": [[8.708, 4.354, 0.0], [-4.354, 8.708, 0.0], [0.0, 0.0, 30.742]], "sites_fractional": [["Si", 0.0104, 0.0042, 0.4218], ["Si", 0.2887, 0.0933, 0.4221], ["Si", 0.2159, 0.4042, 0.4215], ["Si", 0.5033, 0.5009, 0.4236], ["Si", 0.369, 0.776, 0.4273], ["Si", 0.7239, 0.9065, 0.4288], ["Si", 0.5782, 0.1891, 0.4299], ["Si", 0.9314, 0.3194, 0.4251], ["Si", 0.7969, 0.5974, 0.4231], ["Si", 0.0829, 0.6948, 0.4212], ["C", 0.2542, 0.248, 0.388], ["C", 0.3485, 0.9399, 0.3917], ["C", 0.446, 0.6474, 0.3889], ["C", 0.5531, 0.3435, 0.3923], ["C", 0.6504, 0.0491, 0.3938], ["C", 0.7476, 0.7539, 0.3914], ["C", 0.8547, 0.4519, 0.3883], ["C", 0.9527, 0.1572, 0.3907], ["C", 0.0462, 0.8505, 0.3876], ["C", 0.1502, 0.5497, 0.3875], ["Si", 0.1015, 0.202, 0.3533], ["Si", 0.1992, 0.897, 0.3535], ["Si", 0.2993, 0.5999, 0.3528], ["Si", 0.4036, 0.2984, 0.3538], ["Si", 0.5003, 0.996, 0.3558], ["Si", 0.5976, 0.7023, 0.3549], ["Si", 0.7024, 0.397, 0.355], ["Si", 0.7998, 0.1032, 0.3555], ["Si", 0.8968, 0.8009, 0.3535], ["Si", 0.0011, 0.5003, 0.3526], ["C", 0.15, 0.05, 0.3187], ["C", 0.45, 0.15, 0.3187], ["C", 0.35, 0.45, 0.3187], ["C", 0.65, 0.55, 0.3187], ["C", 0.55, 0.85, 0.3187], ["C", 0.85, 0.95, 0.3187], ["C", 0.75, 0.25, 0.3187], ["C", 0.05, 0.35, 0.3187], ["C", 0.95, 0.65, 0.3187], ["C", 0.25, 0.75, 0.3187], ["Si", 0.0, 0.0, 0.2833], ["Si", 0.3, 0.1, 0.2833], ["Si", 0.2, 0.4, 0.2833], ["Si", 0.5, 0.5, 0.2833], ["Si", 0.4, 0.8, 0.2833], ["Si", 0.7, 0.9, 0.2833], ["Si", 0.6, 0.2, 0.2833], ["Si", 0.9, 0.3, 0.2833], ["Si", 0.8, 0.6, 0.2833], ["Si", 0.1, 0.7, 0.2833], ["C", 0.25, 0.25, 0.2479], ["C", 0.35, 0.95, 0.2479], ["C", 0.45, 0.65, 0.2479], ["C", 0.55, 0.35, 0.2479], ["C", 0.65, 0.05, 0.2479], ["C", 0.75, 0.75, 0.2479], ["C", 0.85, 0.45, 0.2479], ["C", 0.95, 0.15, 0.2479], ["C", 0.05, 0.85, 0.2479], ["C", 0.15, 0.55, 0.2479], ["Si", 0.1, 0.2, 0.2124], ["Si", 0.2, 0.9, 0.2124], ["Si", 0.3, 0.6, 0.2124], ["Si", 0.4, 0.3, 0.2124], ["Si", 0.5, 1.0, 0.2124], ["Si", 0.6, 0.7, 0.2124], ["Si", 0.7, 0.4, 0.2124], ["Si", 0.8, 0.1, 0.2124], ["Si", 0.9, 0.8, 0.2124], ["Si", 1.0, 0.5, 0.2124], ["C", 0.15, 0.05, 0.177], ["C", 0.45, 0.15, 0.177], ["C", 0.35, 0.45, 0.177], ["C", 0.65, 0.55, 0.177], ["C", 0.55, 0.85, 0.177], ["C", 0.85, 0.95, 0.177], ["C", 0.75, 0.25, 0.177], ["C", 0.05, 0.35, 0.177], ["C", 0.95, 0.65, 0.177], ["C", 0.25, 0.75, 0.177], ["Si", 0.0, 0.0, 0.1416], ["Si", 0.3, 0.1, 0.1416], ["Si", 0.2, 0.4, 0.1416], ["Si", 0.5, 0.5, 0.1416], ["Si", 0.4, 0.8, 0.1416], ["Si", 0.7, 0.9, 0.1416], ["Si", 0.6, 0.2, 0.1416], ["Si", 0.9, 0.3, 0.1416], ["Si", 0.8, 0.6, 0.1416], ["Si", 0.1, 0.7, 0.1416], ["C", 0.25, 0.25, 0.1062], ["C", 0.35, 0.95, 0.1062], ["C", 0.45, 0.65, 0.1062], ["C", 0.55, 0.35, 0.1062], ["C", 0.65, 0.05, 0.1062], ["C", 0.75, 0.75, 0.1062], ["C", 0.85, 0.45, 0.1062], ["C", 0.95, 0.15, 0.1062], ["C", 0.05, 0.85, 0.1062], ["C", 0.15, 0.55, 0.1062], ["Si", 0.0996, 0.2018, 0.0717], ["Si", 0.1989, 0.9029, 0.0714], ["Si", 0.3029, 0.6029, 0.0695], ["Si", 0.4011, 0.3023, 0.0712], ["Si", 0.4988, 0.0004, 0.0717], ["Si", 0.5968, 0.6971, 0.068], ["Si", 0.6993, 0.4, 0.0691], ["Si", 0.802, 0.0985, 0.072], ["Si", 0.8992, 0.7969, 0.0699], ["Si", 0.9979, 0.5016, 0.0699], ["C", 0.1488, 0.0543, 0.0368], ["C", 0.4505, 0.1516, 0.0374], ["C", 0.3533, 0.4509, 0.0333], ["C", 0.643, 0.5456, 0.0294], ["C", 0.5453, 0.8533, 0.0348], ["C", 0.8514, 0.9511, 0.037], ["C", 0.7539, 0.2449, 0.0369], ["C", 0.0522, 0.35, 0.0365], ["C", 0.9447, 0.6473, 0.0329], ["C", 0.25, 0.7567, 0.0352], ["Si", 0.0007, 0.9998, 0.0023], ["Si", 0.2955, 0.1174, 0.0033], ["Si", 0.198, 0.4051, 0.0018], ["Si", 0.5019, 0.4645, 0.9932], ["Si", 0.3875, 0.8348, 0.9997], ["Si", 0.7018, 0.9012, 0.0028], ["Si", 0.6071, 0.1839, 0.0039], ["Si", 0.9048, 0.2928, 0.0024], ["Si", 0.7898, 0.5938, 0.9911], ["Si", 0.0974, 0.7043, 0.0022], ["O", 0.9529, 0.1457, 0.977], ["O", 0.3338, 0.2653, 0.7101], ["Ti", 0.1055, 0.7121, 0.8542], ["O", 0.6427, 0.0354, 0.5508], ["O", 0.6453, 0.1861, 0.8094], ["O", 0.0229, 0.6192, 0.8038], ["O", 0.7563, 0.7657, 0.9782], ["O", 0.8759, 0.2641, 0.6179], ["Ti", 0.9471, 0.4427, 0.6008], ["O", 0.5993, 0.6895, 0.668], ["O", 0.074, 0.61, 0.6008], ["O", 0.218, 0.7784, 0.809], ["O", 0.6707, 0.3252, 0.557], ["O", 0.7894, 0.5354, 0.5977], ["O", 0.773, 0.5004, 0.855], ["O", 0.8936, 0.1111, 0.5239], ["O", 0.0805, 0.3572, 0.4483], ["O", 0.8467, 0.1799, 0.7294], ["O", 0.6479, 0.868, 0.7277], ["O", 0.1783, 0.5781, 0.888], ["O", 0.0519, 0.8532, 0.9771], ["O", 0.1402, 0.0362, 0.8282], ["O", 0.4501, 0.5009, 0.9413], ["Ti", 0.4866, 0.2087, 0.8429], ["Ti", 0.973, 0.7785, 0.6007], ["O", 0.2575, 0.4135, 0.6308], ["O", 0.3182, 0.712, 0.6479], ["O", 0.4555, 0.8824, 0.8157], ["O", 0.5642, 0.3164, 0.9753], ["O", 0.5228, 0.9705, 0.6553], ["Ti", 0.4434, 0.7872, 0.529], ["O", 0.8775, 0.9558, 0.4508], ["O", 0.5159, 0.2405, 0.6392], ["Ti", 0.7667, 0.0148, 0.7435], ["O", 0.0071, 0.4258, 0.6663], ["O", 0.8336, 0.3323, 0.4666], ["O", 0.9632, 0.3857, 0.5459], ["O", 0.8949, 0.8353, 0.5502], ["Sn", 0.8241, 0.5857, 0.7936], ["O", 0.3574, 0.4513, 0.4483], ["O", 0.3563, 0.2678, 0.8067], ["O", 0.072, 0.9044, 0.6283], ["O", 0.5948, 0.1366, 0.7254], ["O", 0.1492, 0.0493, 0.4488], ["Ti", 0.3016, 0.9417, 0.8457], ["O", 0.6415, 0.6717, 0.7969], ["Ti", 0.6856, 0.3093, 0.7388], ["O", 0.1202, 0.785, 0.7224], ["O", 0.4081, 0.7425, 0.9572], ["O", 0.6602, 0.8935, 0.4775], ["O", 0.5982, 0.3253, 0.877], ["O", 0.3138, 0.6816, 0.5546], ["Sn", 0.4419, 0.8172, 0.6892], ["O", 0.0796, 0.1759, 0.6828], ["O", 0.4051, 0.0777, 0.8727], ["O", 0.5361, 0.4193, 0.752], ["O", 0.3851, 0.7212, 0.743], ["Ti", 0.3586, 0.3928, 0.7622], ["O", 0.596, 0.7551, 0.5651], ["O", 0.8869, 0.1782, 0.8593], ["O", 0.4222, 0.1375, 0.4519], ["O", 0.8656, 0.4343, 0.9773], ["O", 0.9725, 0.8406, 0.8676], ["Ti", 0.4631, 0.1251, 0.6817], ["O", 0.3048, 0.9861, 0.6969], ["Ti", 0.7706, 0.7629, 0.6953], ["O", 0.2024, 0.4826, 0.7287], ["O", 0.412, 0.2413, 0.5501], ["Ti", 0.1914, 0.6648, 0.7585], ["Ti", 0.5011, 0.1095, 0.5195], ["O", 0.2476, 0.2595, 0.9767], ["Ti", 0.6175, 0.5167, 0.8954], ["O", 0.2161, 0.7426, 0.4488], ["Sn", 0.1005, 0.9657, 0.6891], ["Ti", 0.4644, 0.7012, 0.8031], ["Ti", 0.3411, 0.6417, 0.9125], ["Ti", 0.8999, 0.2743, 0.6744], ["O", 0.6533, 0.0442, 0.9769], ["O", 0.8403, 0.6395, 0.7308], ["O", 0.1577, 0.5576, 0.9767], ["Ti", 0.8231, 0.2805, 0.5231], ["O", 0.8101, 0.3819, 0.7835], ["O", 0.6381, 0.1894, 0.4795], ["O", 0.4912, 0.5232, 0.6008], ["O", 0.7398, 0.3782, 0.6895], ["O", 0.4559, 0.7476, 0.4712], ["Ti", 0.787, 0.9589, 0.5213], ["Ti", 0.6428, 0.6462, 0.6095], ["O", 0.8892, 0.9296, 0.7039], ["O", 0.6507, 0.549, 0.4475], ["Ti", 0.7659, 0.3009, 0.8399], ["O", 0.8234, 0.7605, 0.6357], ["O", 0.2588, 0.8186, 0.8874], ["Ti", 0.2806, 0.5961, 0.6069], ["O", 0.8565, 0.9701, 0.7934], ["O", 0.4806, 0.633, 0.8694], ["O", 0.3411, 0.9813, 0.9763], ["Ti", 0.1902, 0.3545, 0.6817], ["O", 0.7117, 0.5703, 0.9387], ["Ti", 0.5184, 0.3352, 0.5886], ["O", 0.3864, 0.9612, 0.5258], ["O", 0.9418, 0.6471, 0.448], ["O", 0.3333, 0.5475, 0.797], ["Ti", 0.9633, 0.0089, 0.8404]]}, "definitions": "The barrier for holes is the channel's valence edge less the insulator's, and that for electrons is the insulator's conduction edge less the channel's. By our own rule, the glass's valence edge passes over one filled level for every 20 anions, which in oxides usually puts it 0.2 to 0.7 eV under the highest, and with nitrogen can put it further. Its conduction edge passes over up to as many empty levels that are spread over fewer than ten atoms.", "run_times": ["r²SCAN and HSE06 on the channel's crystal in our DFT code (8 atoms): 9 s on 16 vCPUs (AMD EPYC).", "melt, quench and vibrations of the glass with PET-MAD, 6 runs (105 atoms): 926 to 996 s each on 4 vCPUs (Intel Xeon).", "r²SCAN relaxation of the glass in our DFT code, 6 runs (105 atoms): 192 to 433 s each on 16 vCPUs (AMD EPYC).", "levels of the glass in our DFT code, once with HSE06 and twice with dielectric-dependent PBE0, 6 runs (105 atoms): 382 to 717 s each on 16 vCPUs (AMD EPYC, Intel Xeon).", "melt and quench of the insulator on the channel with PET-MAD, 10 runs (234 atoms): 547 to 1,617 s each on 16 vCPUs (AMD EPYC, Intel Xeon).", "r²SCAN relaxation of the stack in our DFT code, 10 runs (234 atoms): 91 to 349 s each on 16 vCPUs (AMD EPYC, Intel Xeon)."]}